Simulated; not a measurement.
{"formula": "Y2Mg2In", "space_group": "R-3m", "property": "optical response and colour of a metal", "method": {"name": "r²SCAN", "program": "dft", "known_error": "In our tests on 21 metals, its reflectance near 633 nm missed the measured one by 4 percentage points in the median, but by 19 to 28 in copper, TiN and AuAl₂, and in an earlier test by 38 in VN."}, "notes": ["The spectrum is that of independent particles, without local fields or spin–orbit coupling. The free electrons' damping isn't calculated, but taken as 0.1 eV. The transitions between bands are smeared by 0.1 eV, and their lifetimes, which would smooth peaks and dips, are left out.", "A reflectance is a flat surface's at normal incidence, and the colour is that of its mirror reflection in daylight. They and ε are means over polarisations. The film is free-standing and has that mean ε, and the sunlight is AM1.5G. The sphere is far smaller than the wavelength, and a value for a range is a mean over photon energy. The dip is the lowest clear local minimum from 390 to 750 nm, and its place is only rough.", "The lowest plasmon is taken as the first energy at which ε₁ rises through zero with an ε₂ under 2, or under 5 if that zero is sharp. The strongest peak of energy loss can lie far higher. Over 8 eV ε₁ often grazes zero, so the plasmon can be many eV wide, and another zero could have counted. Its energy hasn't been tested against measurement."], "values": {"unscreened_plasma_energy_of_free_electrons_eV": 3.61, "least_unscreened_plasma_energy_over_polarisations_eV": 3.47, "polarisation_of_plasmon_and_onset": "along c", "lowest_plasmon_eV": 11.94, "interband_onset_eV": null, "reflectance_percent": {"450 nm": 43, "550 nm": 49, "633 nm": 57, "650 nm": 57}, "permittivity_at_633_nm": {"ε1": -4.0, "ε2": 13}, "dip_in_reflectance": {"wavelength_nm": 460, "reflectance_percent": 43}, "interband_ε2": {"0.5 eV": 71, "0.75 eV": 47, "1 eV": 29, "1.25 eV": 17, "1.5 eV": 15, "2 eV": 12, "3 eV": 11, "5 eV": 6.0}, "plasmonic_quality_−ε1/ε2_at_633_nm": 0.31, "colour_CIELAB": {"L*": 76, "a*": 2, "b*": 7, "C*": 7}, "sunlight_absorbed_by_an_opaque_piece_percent": 42, "daylight_through_a_10_nm_film_percent": 36, "width_of_hyperbolic_range_eV": 0.0, "absorption_of_a_small_sphere_in_water_um2_per_um3": {"400 to 700 nm": 23, "700 to 1350 nm": 7.2}, "mean_interband_ε2_from_800_to_2500_nm": 33}, "structure": {"cell": {"a": 5.163, "c": 17.443}, "sites": [["Y", "6c", 0, 0, 0.3967], ["Mg", "6c", 0, 0, 0.1825], ["In", "3a", 0, 0, 0]], "relaxed_in": "r²SCAN", "starting_structure": "a calculated one from the Alexandria database"}, "ground_state": {"method": "r²SCAN", "program": "dft", "energy_above_hull_meV_per_atom": 87, "magnetic_order": "none"}, "notes_on_the_results": {"notes": ["The free electrons' plasma energy is 3.61 eV (3.5 across c and 3.9 along c). The plasmon is given for light polarised along c, where the crystal conducts best. With the transitions between bands, the lowest plasmon lies at 11.94 eV, where that polarisation's ε₁ rises through zero and ε₂, with the free electrons' part, is 0.22.", "For light polarised along c, the ε₂ of the transitions between bands is already over 1 at 0.3 eV, the lowest energy that is looked at, so no onset is given. A clear window, in which it stays under 1 just above the plasmon, is looked for only where the plasmon lies under 5 eV.", "At 633 nm, by axis, ε is −1.7 + 15i across c and −8.7 + 8.1i along c. Depending on the polarisation, it reflects 52% across c and 67% along c, a contrast of 15 points.", "The absorption of a small sphere of it in water has no strong, clear peak between 0.5 and 5 eV, but rises to 86 μm² per μm³ by 5 eV. The sphere's plasmon needs ε₁ near −3.5 and a small ε₂.", "From 2.57 eV to 3.00 eV, ε₁ is negative for one polarisation and positive for another, and that is the widest of several such stretches. But to count as hyperbolic it has to be larger in size than ε₂ in both, and no such range is 0.05 eV wide. Within that stretch it comes nearest at 2.72 eV, where ε is 0.98 + 11i across c and −1.9 + 7.9i along c."]}, "run_times": {"this_property": ["r²SCAN single point with independent-particle optics (5 atoms, 675 k-points, 77 bands, k·p interpolation between the k-points): 55 s on 4 vCPUs (Intel Xeon)."]}}